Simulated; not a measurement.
{"formula": "Ag2In2Te3S", "space_group": "C2", "property": "phonon spectrum", "method": {"name": "harmonic phonons by finite displacements in r²SCAN+rVV10", "program": "The DFT code for the forces and phonopy 4.13 for the dynamical matrices, with our own scripts for the force constants, their interpolation and the sums", "known_error": "In our tests of r²SCAN on insulators without moments, the highest optical frequency at Γ, without any longitudinal shift, was typically 1.3% from the measured one (91 crystals) and the entropy at 298 K 1.2% (62), with nine in ten within about 6 and 4%, but one soft polar mode was 30% too low. Those tests had phonopy's usual interpolation, and not this one, which hasn't been tested against measurement. It's least sure for the softest sound waves, which it can make too stiff or too soft, and so for the displacements, above all in layers, chains or molecules."}, "notes": ["The force constants are from frozen waves at 6 distinct wavevectors, on a superlattice that is at least 12 Å across. One further wave was calculated apart, and the interpolation doesn't use it.", "The LO–TO splitting is from Born charges and ε∞ found by perturbation theory with r²SCAN.", "The optical frequencies at Γ are without the shift of the longitudinal modes.", "The sums over the modes are given whether or not the crystal survives to each temperature, and leave out anharmonicity and thermal expansion.", "An instability between the calculated wavevectors could be missed, as could a weak one to a uniform strain.", "The Debye temperature is that of a Debye spectrum with the same mean frequency, and can lie far from the usual one, which rests on the sound waves.", "Wavevectors q are in the reciprocal axes of the conventional cell.", "The values leave out spin–orbit coupling.", "The remaining notes are on the crystal's structure and ground state.", "r²SCAN+rVV10 puts Cu's and Ag's filled d levels too high, so such a compound's gap is typically 0.6 to 1.1 eV too narrow, and can close.", "With spin–orbit coupling a gap in r²SCAN+rVV10 is usually too narrow, so it needn't be nearer the real one than the gap without."], "values": {"has_imaginary_modes": false, "highest_frequency_cm-1": 310, "optical_frequencies_at_gamma_cm-1": [24, 30, 45, 50, 56, 56, 96, 103, 122, 122, 130, 130, 145, 147, 165, 168, 173, 173, 227, 271, 292], "highest_longitudinal_frequency_at_gamma_cm-1": 310, "frequencies_at_zone_boundary_cm-1": {"q = (1, 0, 0)": [23, 27, 34, 35, 37, 38, 40, 45, 79, 84, 100, 111, 122, 128, 136, 143, 156, 170, 172, 174, 179, 228, 272, 300], "q = (1/2, 1/2, 1/2)": [24, 25, 29, 30, 34, 36, 51, 52, 89, 92, 100, 106, 122, 128, 132, 144, 156, 166, 170, 174, 176, 228, 272, 294], "q = (1, 0, 1/2)": [25, 31, 31, 42, 44, 47, 51, 56, 84, 84, 98, 109, 122, 126, 133, 133, 158, 164, 167, 174, 183, 229, 273, 303], "q = (1/2, 1/2, 0)": [26, 30, 35, 38, 42, 48, 53, 55, 82, 85, 97, 107, 120, 129, 131, 142, 153, 165, 168, 178, 179, 229, 277, 296], "q = (0, 0, 1/2)": [28, 31, 33, 36, 45, 47, 57, 58, 76, 84, 97, 106, 121, 131, 132, 144, 148, 168, 169, 176, 180, 232, 274, 296]}, "dispersion_cm-1": {"(ζ, 0, 0)": {"ζ = 0": [0, 0, 0, 24, 30, 45, 50, 56, 56, 96, 103, 122, 125, 130, 131, 145, 148, 168, 171, 173, 176, 229, 271, 302], "ζ = 1/4": [12, 12, 19, 25, 30, 44, 49, 53, 56, 97, 103, 120, 125, 130, 133, 143, 150, 169, 172, 173, 176, 229, 271, 302], "ζ = 1/2*": [20, 20, 26, 29, 39, 44, 47, 49, 53, 98, 102, 116, 123, 129, 134, 142, 153, 169, 172, 174, 177, 228, 271, 301], "ζ = 3/4*": [23, 26, 30, 32, 37, 42, 44, 46, 65, 95, 100, 112, 122, 128, 136, 142, 155, 169, 172, 174, 179, 228, 272, 300], "ζ = 1": [23, 27, 34, 35, 37, 38, 40, 45, 79, 84, 100, 111, 122, 128, 136, 143, 156, 170, 172, 174, 179, 228, 272, 300]}, "(0, ζ, 0)": {"ζ = 0": [0, 0, 0, 24, 30, 45, 50, 56, 56, 96, 103, 122, 122, 130, 133, 145, 147, 165, 169, 173, 182, 227, 279, 292], "ζ = 1/4*": [20, 22, 26, 34, 40, 43, 51, 56, 56, 96, 100, 118, 121, 130, 132, 145, 148, 164, 169, 175, 182, 228, 279, 293], "ζ = 1/2*": [28, 28, 32, 35, 46, 49, 51, 55, 78, 93, 94, 108, 120, 130, 130, 142, 154, 165, 168, 176, 180, 229, 277, 296], "ζ = 3/4*": [26, 31, 34, 37, 41, 43, 43, 50, 84, 87, 98, 107, 121, 129, 132, 142, 157, 167, 171, 174, 179, 229, 274, 298], "ζ = 1": [23, 27, 34, 35, 37, 38, 40, 45, 79, 84, 100, 111, 122, 128, 136, 143, 156, 170, 172, 174, 179, 228, 272, 300]}, "(0, 0, ζ)": {"ζ = 0": [0, 0, 0, 24, 30, 45, 50, 56, 56, 98, 103, 122, 122, 130, 131, 145, 147, 168, 172, 173, 181, 232, 271, 294], "ζ = 1/8*": [11, 13, 21, 27, 31, 45, 49, 56, 56, 97, 102, 120, 122, 130, 131, 145, 147, 168, 171, 174, 181, 232, 271, 294], "ζ = 1/4*": [20, 24, 29, 33, 43, 45, 50, 56, 57, 97, 99, 115, 122, 130, 133, 145, 147, 168, 170, 174, 181, 232, 272, 295], "ζ = 3/8*": [26, 30, 31, 36, 43, 48, 57, 57, 65, 91, 97, 109, 122, 131, 133, 144, 148, 168, 169, 175, 180, 232, 273, 296], "ζ = 1/2": [28, 31, 33, 36, 45, 47, 57, 58, 76, 84, 97, 106, 121, 131, 132, 144, 148, 168, 169, 176, 180, 232, 274, 296]}}, "density_of_states": {"bin_width_cm-1": 20, "percent_of_modes": [1, 18, 15, 2, 10, 5, 13, 7, 16, 1, 0, 4, 0, 4, 3, 1]}, "mean_frequency_cm-1": 119, "mean_frequency_by_element_cm-1": {"Ag": 74, "In": 117, "Te": 109, "S": 242}, "debye_temperature_of_the_mean_frequency_K": 228, "widest_gap_cm-1": 44, "branch_groups": [{"branches": 21, "range_cm-1": [0, 183], "kinetic_energy_percent": {"Te": 43, "Ag": 28, "In": 27}}, {"branches": 1, "range_cm-1": [227, 232], "kinetic_energy_percent": {"S": 87, "Ag": 11}}, {"branches": 1, "range_cm-1": [271, 279], "kinetic_energy_percent": {"S": 86, "In": 12}}, {"branches": 1, "range_cm-1": [292, 310], "kinetic_energy_percent": {"S": 88, "In": 12}}], "zero_point_energy_meV_per_atom": 22.1, "vibrational_free_energy_meV_per_atom": {"50 K": 20, "100 K": 12, "200 K": -19, "298 K": -60, "600 K": -232, "1000 K": -520}, "vibrational_entropy_J_per_K_mol_atoms": {"50 K": 10.3, "100 K": 21.2, "200 K": 36.0, "298 K": 45.4, "600 K": 62.5, "1000 K": 75.2}, "isochoric_heat_capacity_J_per_K_mol_atoms": {"50 K": 12.4, "100 K": 19.1, "200 K": 23.0, "298 K": 24.0, "600 K": 24.7, "1000 K": 24.9}, "isochoric_specific_heat_at_298_K_J_per_g_K": 0.223, "mean_on_site_force_constant_N_per_m": {"Ag": 49, "In": 122, "Te": 110, "S": 120}, "rms_displacement_along_one_axis_at_298_K_Å": {"Ag": 0.19, "In": 0.136, "Te": 0.138, "S": 0.135}, "rms_displacement_along_one_axis_at_0_K_Å": {"Ag": 0.056, "In": 0.045, "Te": 0.043, "S": 0.055}, "rms_displacement_by_axis_at_298_K_Å": {"Ag": {"a": 0.19, "b": 0.184, "c": 0.2}, "In": {"a": 0.13, "b": 0.138, "c": 0.139}, "Te": {"a": 0.144, "b": 0.137, "c": 0.132}, "S": {"a": 0.124, "b": 0.135, "c": 0.136}}}, "structure": {"cell": {"a": 13.753, "b": 6.366, "c": 6.272, "beta": 116.12}, "sites": [["Ag", "4c", 0.1113, 0, 0.8247], ["In", "4c", 0.1216, 0.4691, 0.3816], ["Te", "2a", 0, 0.735, 0], ["Te", "4c", 0.248, 0.2225, 0.2353], ["S", "2b", 0, 0.2532, 0.5]], "relaxed_in": "r²SCAN+rVV10", "starting_structure": "a calculated one, made by putting other elements into a structure from the Materials Project or the Crystallography Open Database and relaxing it with the learned potential PET-OMat"}, "ground_state": {"method": "r²SCAN+rVV10", "program": "dft", "energy_above_hull_meV_per_atom": 22, "magnetic_order": "none"}, "notes_on_the_results": {"notes": ["For the interpolation, each force constant, apart from the dipoles' part, which is summed by Ewald's method, is shared among its pair's periodic images, with weights that fall as the seventh power of their distance, and the shares are then adjusted to meet Born and Huang's conditions of rotational invariance and zero stress. That leaves the modes at the superlattice's own wavevectors as they were calculated.", "Calculated apart, the lowest mode is 12 cm⁻¹ at q = (1/4, 0, 0), where the interpolation gives 10.", "The zone's boundary is listed only where a wave doubles the cell. The softest mode there has 65% of its kinetic energy on Ag and 35% on Te. Ag moves furthest.", "The dispersion's lines are in the reciprocal axes of the conventional cell, and run from Γ up to the wave that doubles the primitive cell. A point with * is interpolated, which is least sure for the lowest branches, and can make a real mode imaginary, or an imaginary one real. At ζ = 0 the longitudinal modes have their shift for that direction."]}, "run_times": {"this_property": ["r²SCAN+rVV10 single point, 127 runs: from 15 s (8 atoms, 256 k-points) to 6.0 min (64 atoms, 40 k-points) on 16 vCPUs, summing to 2.0 h.", "r²SCAN DFPT permittivity and Born charges with their ground state (8 atoms, 147 k-points, further k-points of its own for the field's response): 88 s on 16 vCPUs (Intel Xeon).", "phonopy, phonon spectrum and thermal properties from given force constants (8 atoms): 3 s on 4 vCPUs (AMD EPYC).", "phonopy, phonon spectrum and thermal properties from given force constants (8 atoms): 9 s on 1 vCPU (Intel Xeon).", "phonopy, phonon density of states from given force constants (8 atoms): 4 s on 1 vCPU (Intel Xeon).", "phonopy, phonon dispersion from given force constants (8 atoms): 1 s on 1 vCPU (Intel Xeon).", "Together these used 33 vCPU-hours."]}}